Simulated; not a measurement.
{"formula": "Ti4SnTe8", "space_group": "R-3m", "property": "magnetic ordering temperature, exchange couplings and magnons", "method": {"name": "r²SCAN linear response, with a classical Monte Carlo", "program": "The DFT code and UppASD 6.0.2"}, "notes": ["The spins are turned slightly, with all the electrons free to relax, and the energy is mapped on E = −Σ J e·e over pairs of unit vectors, so a positive J favours parallel spins.", "The Curie–Weiss temperature is much rougher than an ordering temperature, and can have the wrong sign where couplings compete.", "A coupling's neighbours are the number of such pairs that an atom of its first site has, on average.", "An element's sites are numbered as they come in the structure.", "The values leave out spin–orbit coupling.", "The remaining notes are on the crystal's structure and ground state.", "r²SCAN+rVV10 can give a metal moments that are too large, or that the real one lacks, and can choose the wrong order."], "caution": "Some of these results are doubtful; see the notes after them.", "values": {"curie_temperature_K": 169, "mean_field_temperature_K": 266, "curie_weiss_temperature_K": 263, "model_keeps_the_order": true, "magnon_bandwidth_meV": 376, "mean_spins_with_what_they_induce_μB": {"Ti1": 0.74, "Ti2": 0.46}, "chief_couplings": [{"pair": "Ti1–Ti2", "distance_Å": 3.86, "neighbours": 6, "J_meV": 11.9}, {"pair": "Ti1–Ti2", "distance_Å": 6.69, "neighbours": 6, "J_meV": 0.8}, {"pair": "Ti2–Ti2", "distance_Å": 3.86, "neighbours": 4, "J_meV": 7.6}, {"pair": "Ti2–Ti2", "distance_Å": 6.69, "neighbours": 4, "J_meV": -0.7}, {"pair": "Ti2–Ti2", "distance_Å": 7.73, "neighbours": 4, "J_meV": 1.6}, {"pair": "Ti2–Ti2", "distance_Å": 7.73, "neighbours": 6, "J_meV": 0.3}, {"pair": "Ti2–Ti2", "distance_Å": 11.59, "neighbours": 4, "J_meV": 1.0}, {"pair": "Ti2–Ti2", "distance_Å": 11.59, "neighbours": 6, "J_meV": 0.0}, {"pair": "Ti1–Ti1", "distance_Å": 7.72, "neighbours": 6, "J_meV": 3.3}]}, "structure": {"cell": {"a": 7.724, "c": 22.218}, "sites": [["Ti", "3a", 0, 0, 0], ["Ti", "9e", 0.5, 0, 0], ["Sn", "3b", 0, 0, 0.5], ["Te", "6c", 0, 0, 0.2577], ["Te", "18h", 0.1645, 0.8355, 0.0756]], "relaxed_in": "r²SCAN+rVV10", "starting_structure": "a calculated one from the Alexandria database"}, "ground_state": {"method": "r²SCAN+rVV10", "program": "dft", "energy_above_hull_meV_per_atom": 64, "magnetic_order": "ferromagnetic", "kind_of_order_is_decided_in_this_method": false}, "notes_on_the_results": {"notes": ["In this calculation it is a metal.", "All of one atom's couplings add up to: Ti1 +85.6, Ti2 +61.3 meV. The model fades them out between 12 and 24 Å, and each sum is of the faded ones, though the chief couplings are given whole.", "In the model this order is stable against every small turn, so no spiral, canting or other order lies lower.", "Moments this small change their size as they turn, which the model leaves out, so the temperatures may be wrong by a factor of two or more.", "The magnons are from linear spin-wave theory without anisotropy, and the stiffness D of ħω = Dq² is 522 meV Å², the geometric mean of three principal values that run from 400 to 600. That is an exchange stiffness A of 1.2 pJ/m. But the long waves depend too much on distant couplings for that to be given as a value. The higher magnons would be broadened by the electrons' spin flips. The model holds these small moments at a fixed size, so its magnons may be far off.", "The response is on a k-mesh of 245 points, with a smearing of 0.1 eV.", "A metal's distant couplings converge slowly. In our test on 142 metals of up to 16 atoms, by the force theorem, a k-mesh 1.5 times as fine, with the couplings faded out by 36 Å, changed the mean-field temperature by a median 1%. It changed those stiffnesses and magnon speeds that we would give as values by a median 3%, and one in ten by over 14%, and it reversed the order's stability against small turns in 9 of the metals.", "The remaining notes are on the crystal's structure and ground state.", "The magnetic order is undecided, since the lowest states are too close to rank with confidence."]}, "run_times": {"this_property": ["r²SCAN single point (13 atoms, 50 k-points, spin-polarised, light settings): 16 s on 4 vCPUs (Intel Xeon).", "r²SCAN single point with exchange couplings (13 atoms, 245 k-points, spin-polarised): 12 min on 16 vCPUs (Intel Xeon).", "UppASD, classical Heisenberg Monte Carlo temperature scan with the model's ground state and spin waves (4 spins and 1,204 couplings per cell, supercells of some thousands of spins): 3.7 min on 2 vCPUs (AMD EPYC).", "Together these used 3.3 vCPU-hours."]}}